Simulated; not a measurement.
{"formula": "La2CuAg2", "space_group": "Amm2", "property": "relaxed structure and formation energy", "method": {"name": "r²SCAN", "program": "dft", "known_error": "On alloys and other crystals with few anions or none in our tests, it missed measured formation enthalpies by 0.05 eV per atom and volumes by 1.5% on average. Its competing phases and elements may have used any of our builds. Put on one zero, their energies agreed within 0.13 meV per atom in nine of ten, but about one magnetic run in fifty ended in another state."}, "notes": ["A learned potential took the relaxation's first steps, and DFT finished it. No distortion of lower symmetry was looked for, except any that an order of spins or orbitals brings, so the crystal may be unstable against one.", "The hull is built from a list of measured and predicted phases of these elements, in the same method. Most of those were relaxed by a learned potential and then loosely by DFT, which in a few left the potential's cell as it was.", "In our tests the cohesive energies of 22 transition metals missed by 0.4 eV per atom on average, and a compound carries its elements' errors in proportion.", "The states at the Fermi level are averaged over about 0.1 eV.", "A label such as La1 counts that element's sites, in the structure's order.", "The formation energy is relative to double hcp La, fcc Cu and fcc Ag.", "Our list of phases has no other structure of this formula, so none was compared."], "structure": {"cell": {"a": 3.881, "b": 4.306, "c": 14.748}, "sites": [["La", "2a", 0, 0, 0], ["La", "2a", 0, 0, 0.2448], ["Cu", "2b", 0.5, 0, 0.427], ["Ag", "2b", 0.5, 0, 0.619], ["Ag", "2b", 0.5, 0, 0.8238]], "relaxed_in": "r²SCAN", "before_relaxation": {"source": "a calculated one from the Alexandria database", "space_group": "Amm2", "cell": {"a": 3.935, "b": 4.287, "c": 14.929}, "sites": [["La", "2a", 0, 0, 0], ["La", "2a", 0, 0, 0.2452], ["Cu", "2b", 0.5, 0, 0.4286], ["Ag", "2b", 0.5, 0, 0.6197], ["Ag", "2b", 0.5, 0, 0.8238]]}}, "values": {"formation_energy_eV_per_atom": -0.223, "energy_above_hull_meV_per_atom": 33, "cohesive_energy_eV_per_atom": 3.72, "band_gap_eV": 0.0, "states_at_fermi_level_per_eV_per_atom": 0.64, "unenhanced_sommerfeld_coefficient_mJ_per_K2_per_mol_of_atoms": 1.51, "density_g_per_cm3": 7.51, "volume_Å3_per_atom": 24.65, "magnetic_order": "none", "dimensions_of_bonding": 3, "is_polar": true, "nearest_neighbours_Å": {"Cu–Ag": 2.64, "La–Cu": 3.09, "La–Ag": 3.12}, "neighbours": {"La1": "4 Cu at 3.09 Å, 6 Ag (2 at 3.24 and 4 at 3.39 Å) and 3 La (1 at 3.61 and 2 at 3.88 Å)", "La2": "8 Ag (4 at 3.12 and 4 at 3.44 Å), 2 Cu at 3.31 Å and 3 La (1 at 3.61 and 2 at 3.88 Å)", "Cu": "3 Ag (2 at 2.64 and 1 at 2.83 Å) and 6 La (4 at 3.09 and 2 at 3.31 Å)", "Ag1": "1 Cu at 2.83 Å, 1 Ag at 3.02 Å (Cu–Ag–Ag 180°) and 8 La (4 at 3.39 and 4 at 3.44 Å)", "Ag2": "2 Cu at 2.64 Å (109° apart), 1 Ag at 3.02 Å and 6 La (4 at 3.12 and 2 at 3.24 Å)"}, "shortest_distances_of_other_pairs_Å": {"Cu–Cu": 3.88}, "lowest_mixture_of_other_formulas": [{"formula": "LaAg", "space_group": "Pnma", "share_of_atoms": 0.4, "formation_energy_eV_per_atom": -0.268, "structure_is_by_analogy": true}, {"formula": "LaAg2", "space_group": "Imma", "share_of_atoms": 0.3, "formation_energy_eV_per_atom": -0.3, "structure_is_from": "the Materials Project"}, {"formula": "LaCu2", "space_group": "P6/mmm", "share_of_atoms": 0.3, "formation_energy_eV_per_atom": -0.195, "structure_is_from": "the Materials Project"}], "energy_above_that_mixture_meV_per_atom": 33}, "notes_on_the_results": {"notes": ["No lower state came from starting with parallel or opposed spins."]}, "run_times": {"relaxation_and_ground_state": ["The learned potential PET-MAD, first guess at the structure, which DFT may not use (5 atoms): 13 s on 4 vCPUs (Intel Xeon).", "r²SCAN single point, 11 runs: from 12 s (5 atoms, 280 k-points, light settings) to 62 s (10 atoms, 128 k-points, spin-polarised, light settings) on 4 vCPUs (Intel Xeon), summing to 5.8 min.", "r²SCAN single point, 2 runs (10 atoms, 144 k-points, spin-polarised, light settings): 15 to 37 s each on 16 vCPUs.", "r²SCAN relaxation (5 atoms, 320 k-points, 6 steps): 40 s on 4 vCPUs (Intel Xeon).", "r²SCAN single point with band energies (5 atoms, 384 k-points, bands at 310 k-points): 18 s on 4 vCPUs (AMD EPYC).", "Together these used 42 vCPU-minutes."]}}